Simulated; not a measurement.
{"material": "amorphous B₀.₈Sc₀.₂O₁.₅ on 4H-SiC", "family": "amorphous insulators on GaN and silicon carbide", "design": {"channel": "4H-SiC", "host": "B", "guest": "Sc", "share": 0.2, "nitrogen": 0}, "what": "one cell of amorphous B₀.₈Sc₀.₂O₁.₅", "formula": "Sc10B40O75", "method": "Quenched from the melt with the learned potential PET-MAD, which also gave the vibrations, and relaxed with its cell in r²SCAN (our DFT code). The gap with vibrations is from one snapshot, so its difference from the gap at rest is noisy. A gap is at Γ. It passes over one filled level for every 20 anions, and up to as many empty ones that are spread over fewer than ten atoms. The optical permittivity is from r²SCAN in VASP.", "check_against_measurements": {"summary": "Barriers for holes were compared with 18 photoemission values from three groups, mostly of simple oxides on GaN. A change of insulator within one group's values was 0.63 eV off, against 1.03 eV for predicting no change, but among the metal oxides alone it was hardly better than predicting no change. Barriers for electrons failed the same check (1.6 eV off, no better than no change), and oxynitrides, the interface's own dipole and the other properties are unchecked.", "properties": {"barrier for holes": {"bar": "missed, with an error in a change of 0.63 eV, where 0.5 was allowed and predicting no change gives 1.03", "least_change_taken_as_resolved": "0.65 eV"}}, "failed": {"barrier for electrons": "an error in a change of 1.63 eV, against a bar of 0.50 and 1.60 for predicting no change"}}, "known_limit": "Against 12 measured cases on GaN and SiC, ten of this method's conduction edges were within about 0.8 eV, as often high as low. MgO's was about 3 eV too low, and that of an oxide of Al and Ti 1.5 eV too high. So a change in the barrier for electrons between insulators was no better than predicting none.", "caveats": ["By our own rule, a cell is partly crystallised if its cations' strongest Bragg peak is over half a perfect crystal's. Glassy ones have 0.15 to 0.4 of it, and some lie between.", "The hybrid's gaps of these glasses can miss those of real films by about 2 eV either way. Silica's is 9.9 eV against a measured 8.9 (Afanas'ev and Stesmans, 2000), and MgO's barriers on GaN are 2.3 eV for holes and 0.1 for electrons, against a measured 1.2 and 2.8 (Supardan and colleagues, 2019)."], "quench_ps": 14.1, "partly_crystallised": false, "density_g_cm3": 1.977, "optical_permittivity_zz": 2.306, "gap_ev": {"r2scan": 5.241, "hse06": 6.659, "dielectric_dependent_pbe0": 8.894, "dielectric_dependent_pbe0_with_vibrations": 8.96}, "cations": {"B": {"anions_around": 3.0, "median_bond_angstrom": 1.37}, "Sc": {"anions_around": 6.1, "median_bond_angstrom": 2.129}}, "largest_force_left_ev_angstrom": 0.045, "structure_from_learned_potential": {"lattice_angstrom": [[12.122, 0.0, 0.0], [0.0, 12.122, 0.0], [0.0, 0.0, 12.122]], "sites_fractional": [["B", 0.6074, 0.0605, 0.0208], ["O", 0.654, 0.3597, 0.4341], ["O", 0.9421, 0.5837, 0.2496], ["O", 0.5436, 0.7, 0.5387], ["B", 0.5326, 0.9148, 0.9043], ["B", 0.5981, 0.5155, 0.0112], ["O", 0.3926, 0.3917, 0.1637], ["Sc", 0.3225, 0.5237, 0.909], ["B", 0.2539, 0.6516, 0.36], ["B", 0.9027, 0.1825, 0.4553], ["B", 0.5121, 0.1872, 0.1432], ["O", 0.9653, 0.2251, 0.1475], ["O", 0.9007, 0.0121, 0.8557], ["O", 0.1411, 0.1024, 0.5084], ["O", 0.956, 0.9533, 0.4441], ["B", 0.8168, 0.9368, 0.8387], ["B", 0.2841, 0.1114, 0.7298], ["O", 0.9481, 0.5345, 0.5737], ["B", 0.4272, 0.9624, 0.4487], ["B", 0.1016, 0.6261, 0.7944], ["O", 0.7632, 0.2931, 0.7957], ["B", 0.1339, 0.8832, 0.209], ["O", 0.0805, 0.413, 0.3884], ["O", 0.0493, 0.8973, 0.2837], ["O", 0.1056, 0.8541, 0.1045], ["O", 0.0684, 0.7098, 0.5028], ["O", 0.8198, 0.3996, 0.6462], ["Sc", 0.9392, 0.6994, 0.6116], ["O", 0.242, 0.8953, 0.2323], ["O", 0.789, 0.8592, 0.9141], ["Sc", 0.3356, 0.2661, 0.3156], ["O", 0.967, 0.4127, 0.1611], ["O", 0.1688, 0.5751, 0.3666], ["B", 0.1658, 0.7769, 0.5055], ["O", 0.5161, 0.2908, 0.777], ["O", 0.4752, 0.436, 0.4321], ["O", 0.4613, 0.6597, 0.1471], ["O", 0.5256, 0.1828, 0.6138], ["O", 0.5788, 0.1004, 0.1244], ["B", 0.397, 0.2876, 0.8051], ["B", 0.7371, 0.8565, 0.6745], ["O", 0.6926, 0.7874, 0.4431], ["O", 0.495, 0.4672, 0.0144], ["Sc", 0.4847, 0.9485, 0.6654], ["B", 0.8454, 0.3171, 0.7227], ["B", 0.3399, 0.893, 0.2854], ["Sc", 0.9903, 0.5831, 0.4056], ["B", 0.8274, 0.8213, 0.0131], ["B", 0.9124, 0.514, 0.1731], ["B", 0.5711, 0.6715, 0.1316], ["O", 0.0284, 0.1335, 0.9201], ["O", 0.1794, 0.5699, 0.8324], ["O", 0.9371, 0.7934, 0.028], ["O", 0.6607, 0.1261, 0.9482], ["O", 0.7592, 0.9449, 0.7424], ["O", 0.4975, 0.8065, 0.9082], ["B", 0.4447, 0.7472, 0.8261], ["O", 0.1811, 0.1943, 0.3368], ["O", 0.5294, 0.2833, 0.0709], ["B", 0.3729, 0.4767, 0.4659], ["B", 0.1138, 0.1585, 0.421], ["O", 0.8219, 0.5258, 0.1013], ["O", 0.3554, 0.3745, 0.8543], ["O", 0.9429, 0.2651, 0.7182], ["O", 0.5222, 0.9794, 0.8149], ["B", 0.9694, 0.0466, 0.9475], ["B", 0.9196, 0.3163, 0.1124], ["O", 0.5744, 0.9552, 0.0018], ["B", 0.4739, 0.1536, 0.514], ["B", 0.0487, 0.9119, 0.3948], ["O", 0.4139, 0.8105, 0.2635], ["O", 0.2121, 0.3587, 0.2024], ["O", 0.8031, 0.7809, 0.2839], ["O", 0.4103, 0.2184, 0.4545], ["Sc", 0.3817, 0.7211, 0.5745], ["O", 0.3264, 0.6333, 0.277], ["Sc", 0.0679, 0.2973, 0.2586], ["O", 0.3517, 0.5586, 0.5326], ["B", 0.7833, 0.4388, 0.0432], ["B", 0.0054, 0.8769, 0.0581], ["O", 0.7537, 0.8088, 0.0944], ["Sc", 0.1801, 0.9712, 0.6075], ["Sc", 0.0086, 0.1246, 0.7572], ["O", 0.3729, 0.9779, 0.3519], ["O", 0.0056, 0.9808, 0.6386], ["B", 0.9564, 0.0114, 0.543], ["O", 0.4341, 0.1877, 0.2187], ["B", 0.5347, 0.2837, 0.6613], ["B", 0.6234, 0.7731, 0.5312], ["O", 0.14, 0.89, 0.458], ["B", 0.7653, 0.3439, 0.4415], ["O", 0.0006, 0.1956, 0.397], ["B", 0.2797, 0.4199, 0.1362], ["O", 0.975, 0.9849, 0.0414], ["O", 0.864, 0.691, 0.4468], ["O", 0.0216, 0.6816, 0.7588], ["O", 0.81, 0.2419, 0.4282], ["B", 0.786, 0.7507, 0.3933], ["O", 0.4096, 0.6438, 0.8489], ["O", 0.6848, 0.4439, 0.9827], ["B", 0.401, 0.7047, 0.2304], ["O", 0.4957, 0.0426, 0.4951], ["O", 0.2571, 0.4887, 0.0554], ["O", 0.6339, 0.7178, 0.2111], ["O", 0.8359, 0.4338, 0.4559], ["B", 0.5611, 0.3921, 0.4898], ["O", 0.8284, 0.3352, 0.0444], ["O", 0.4157, 0.8759, 0.516], ["O", 0.8953, 0.1087, 0.5398], ["B", 0.8707, 0.4553, 0.5639], ["O", 0.6201, 0.6182, 0.0427], ["O", 0.2576, 0.7364, 0.4303], ["B", 0.7343, 0.769, 0.1977], ["O", 0.1725, 0.0982, 0.7362], ["O", 0.808, 0.7734, 0.6629], ["O", 0.2837, 0.4187, 0.4103], ["O", 0.3424, 0.1949, 0.7771], ["B", 0.4708, 0.3791, 0.0849], ["O", 0.5524, 0.3773, 0.6033], ["Sc", 0.6508, 0.2749, 0.9003], ["B", 0.1792, 0.4631, 0.3884], ["O", 0.3338, 0.0313, 0.6663], ["O", 0.4292, 0.7939, 0.7227], ["O", 0.2159, 0.8008, 0.6094], ["O", 0.6373, 0.8585, 0.6161]]}, "structure_after_r2scan": {"lattice_angstrom": [[11.929, 0.086, -0.259], [0.086, 12.509, 0.196], [-0.259, 0.196, 11.726]], "sites_fractional": [["B", 0.6041, 0.0504, 0.0339], ["O", 0.6574, 0.3433, 0.4494], ["O", 0.9391, 0.5824, 0.2389], ["O", 0.5194, 0.7454, 0.4922], ["B", 0.5534, 0.8987, 0.9159], ["B", 0.587, 0.508, 0.0027], ["O", 0.3855, 0.3799, 0.1642], ["Sc", 0.3285, 0.5206, 0.8997], ["B", 0.2538, 0.6572, 0.3554], ["B", 0.9175, 0.1792, 0.4794], ["B", 0.5116, 0.1848, 0.1565], ["O", 0.9588, 0.2246, 0.1633], ["O", 0.8892, 0.0265, 0.8436], ["O", 0.1619, 0.0856, 0.5132], ["O", 0.9492, 0.9562, 0.4546], ["B", 0.8204, 0.9439, 0.8125], ["B", 0.2884, 0.1063, 0.7554], ["O", 0.9426, 0.5422, 0.5719], ["B", 0.4137, 0.9689, 0.4514], ["B", 0.1051, 0.6349, 0.782], ["O", 0.7695, 0.2831, 0.8022], ["B", 0.127, 0.9087, 0.2159], ["O", 0.0847, 0.4223, 0.3954], ["O", 0.0366, 0.9134, 0.2853], ["O", 0.1072, 0.8763, 0.1079], ["O", 0.0638, 0.7086, 0.4968], ["O", 0.8287, 0.419, 0.6755], ["Sc", 0.93, 0.7026, 0.6021], ["O", 0.2298, 0.9387, 0.256], ["O", 0.8012, 0.8584, 0.8819], ["Sc", 0.3419, 0.2785, 0.325], ["O", 0.9478, 0.4052, 0.1791], ["O", 0.171, 0.5802, 0.364], ["B", 0.1605, 0.774, 0.5062], ["O", 0.5221, 0.2743, 0.7967], ["O", 0.4846, 0.4375, 0.4423], ["O", 0.443, 0.663, 0.1211], ["O", 0.5354, 0.1706, 0.6307], ["O", 0.5568, 0.0908, 0.1297], ["B", 0.3998, 0.2829, 0.8154], ["B", 0.7361, 0.8651, 0.6468], ["O", 0.6915, 0.7996, 0.414], ["O", 0.4855, 0.4592, 0.0176], ["Sc", 0.4903, 0.9461, 0.672], ["B", 0.8502, 0.3196, 0.7318], ["B", 0.337, 0.9013, 0.2689], ["Sc", 0.9908, 0.5869, 0.4014], ["B", 0.8344, 0.815, 0.9865], ["B", 0.9051, 0.51, 0.1685], ["B", 0.5542, 0.6729, 0.105], ["O", 0.0215, 0.1335, 0.9225], ["O", 0.1887, 0.5771, 0.8101], ["O", 0.9461, 0.8003, 0.0203], ["O", 0.667, 0.1135, 0.9672], ["O", 0.7706, 0.953, 0.7058], ["O", 0.5106, 0.7958, 0.9205], ["B", 0.4597, 0.7402, 0.8313], ["O", 0.1909, 0.2037, 0.3517], ["O", 0.5321, 0.2791, 0.0807], ["B", 0.3832, 0.4843, 0.4712], ["B", 0.1291, 0.1562, 0.4346], ["O", 0.8202, 0.5218, 0.0822], ["O", 0.3604, 0.3769, 0.8422], ["O", 0.9461, 0.2669, 0.7125], ["O", 0.5644, 0.9543, 0.8175], ["B", 0.9561, 0.0523, 0.9443], ["B", 0.9073, 0.3121, 0.1256], ["O", 0.5789, 0.9451, 0.0184], ["B", 0.4741, 0.1519, 0.5283], ["B", 0.0401, 0.9166, 0.4011], ["O", 0.3762, 0.8182, 0.2091], ["O", 0.2025, 0.3661, 0.2048], ["O", 0.799, 0.7756, 0.2531], ["O", 0.411, 0.2262, 0.474], ["Sc", 0.3764, 0.7282, 0.5721], ["O", 0.3269, 0.6416, 0.2721], ["Sc", 0.0672, 0.302, 0.2743], ["O", 0.3666, 0.5682, 0.5324], ["B", 0.7752, 0.4358, 0.0334], ["B", 0.0017, 0.8873, 0.0564], ["O", 0.7519, 0.7829, 0.053], ["Sc", 0.2018, 0.9576, 0.618], ["Sc", 0.0109, 0.1247, 0.7515], ["O", 0.4095, 0.9565, 0.3381], ["O", 0.0241, 0.9616, 0.6533], ["B", 0.967, 0.0012, 0.5605], ["O", 0.4485, 0.1949, 0.2451], ["B", 0.5421, 0.2682, 0.6791], ["B", 0.6134, 0.7993, 0.4947], ["O", 0.1332, 0.8854, 0.4659], ["B", 0.7708, 0.3297, 0.4605], ["O", 0.0129, 0.1981, 0.4193], ["B", 0.2713, 0.4164, 0.1312], ["O", 0.9538, 0.9873, 0.0401], ["O", 0.8565, 0.6905, 0.4302], ["O", 0.0175, 0.6891, 0.7567], ["O", 0.8183, 0.2309, 0.4511], ["B", 0.7815, 0.7532, 0.3676], ["O", 0.4236, 0.6393, 0.8508], ["O", 0.6735, 0.4394, 0.971], ["B", 0.3835, 0.7113, 0.2031], ["O", 0.4843, 0.0453, 0.5012], ["O", 0.2511, 0.482, 0.043], ["O", 0.6196, 0.727, 0.1801], ["O", 0.8398, 0.4164, 0.4734], ["B", 0.5659, 0.3803, 0.5033], ["O", 0.8153, 0.3313, 0.0475], ["O", 0.3662, 0.9052, 0.5311], ["O", 0.9206, 0.1041, 0.5677], ["B", 0.8725, 0.4584, 0.5779], ["O", 0.6076, 0.6077, 0.0291], ["O", 0.2525, 0.7411, 0.4233], ["B", 0.7264, 0.7624, 0.1634], ["O", 0.1759, 0.095, 0.7459], ["O", 0.7969, 0.7757, 0.6458], ["O", 0.2907, 0.429, 0.4159], ["O", 0.3402, 0.193, 0.8019], ["B", 0.4679, 0.3704, 0.0886], ["O", 0.5563, 0.3607, 0.6191], ["Sc", 0.667, 0.2609, 0.9186], ["B", 0.1835, 0.472, 0.3913], ["O", 0.3457, 0.0234, 0.7098], ["O", 0.4449, 0.7895, 0.7234], ["O", 0.215, 0.7834, 0.6165], ["O", 0.6333, 0.8742, 0.5851]]}, "run_times": ["r²SCAN and HSE06 on the channel's crystal in our DFT code (8 atoms): 8 s on 16 vCPUs (Intel Xeon).", "melt, quench and vibrations of the glass with PET-MAD, 6 runs (125 atoms): 2,431 to 2,560 s each on 4 vCPUs (AMD EPYC).", "r²SCAN relaxation of the glass in our DFT code, 6 runs (125 atoms): 290 to 943 s each on 16 vCPUs (AMD EPYC).", "levels of the glass in our DFT code, once with HSE06 and twice with dielectric-dependent PBE0, 6 runs (125 atoms): 259 to 428 s each on 16 vCPUs (AMD EPYC, Intel Xeon).", "melt and quench of the insulator on the channel with PET-MAD, 10 runs (295 atoms): 760 to 7,579 s each on 16 vCPUs (AMD EPYC, Intel Xeon).", "r²SCAN relaxation of the stack in our DFT code, 10 runs (391 atoms): 190 to 588 s each on 16 vCPUs (AMD EPYC, Intel Xeon)."]}